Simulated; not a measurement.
{"formula": "Rb3KNp2Te6", "space_group": "C2/m", "property": "orbital make-up of the electronic states", "method": {"name": "r²SCAN+rVV10, with Löwdin's projections of the states", "program": "our DFT code", "known_error": "In our tests on 61 crystals, our DFT code and VASP agreed within 0.05 eV on a centre and 1 point on a share nine times in ten, but another choice of orbitals often changes a share by 10 to 60% of itself, and typically moves a centre by 0.1 eV, or by 0.3 for an early metal's d and 0.7 for a metal's p."}, "notes": ["Our DFT code projects the states on free atoms' orbitals, made orthogonal by Löwdin's method, and our own script averages over energy, so counts and shares are approximate.", "A shell's centre is the mean energy of the middle 80% of its filled states, over all its element's atoms, and its marks are the means around their 10% and 90% points. Its count includes its share of the bonds, so a formally empty shell has one too.", "Energies are from the valence-band top, and states are counted down to −12 eV, or −17 for Rb 4p, K 3p, Np 6d, Te 5s and Te 5p. A shell may have gaps between its marks, so its centre is a mean and needn't be a level. Weight in a distant band can pull a mark far out, and the centre too.", "In reality the 5f states of Np are much changed by spin–orbit coupling and by correlation, which are left out, so their figures are only a rough guide.", "The shares of the highest filled and the lowest empty state are means over any states that are degenerate with them. Those within 0.3 eV can differ, since a flatter band nearby can outweigh that state.", "The rest of the states lies in shells that aren't named, such as most elements' outer s, or in no orbital, as between the atoms. Most metals' empty p shells aren't projected on, so their neighbours' counts and shares take in part of that weight.", "The d shell of Np is wide enough to take in part of the neighbours' states, so its weight in the filled states can be too high.", "These states are calculated without spin–orbit coupling, which would split Rb 4p and Te 5p.", "The remaining notes are on the crystal's structure and ground state.", "A partly filled 5f shell has several states in r²SCAN, and a calculation can end in one that is up to 0.1 eV per atom above the lowest, with another gap and another ranking of the magnetic orders.", "The ground state's moments on neptunium are the spins alone, without the orbital moments that spin–orbit coupling brings. The real moments on neptunium, and their order, may be quite different, or they may vanish.", "With moments on an open 5f shell, the gap in r²SCAN+rVV10 was typically one to two thirds of HSE06's in our tests, both without spin–orbit coupling, which may narrow them.", "With spin–orbit coupling a gap in r²SCAN+rVV10 is usually too narrow, so it needn't be nearer the real one than the gap without.", "r²SCAN+rVV10 can choose the wrong magnetic order, or give one to a crystal that really has none."], "caution": "The crystal's structure or ground state is in some doubt; see the notes after the results.", "structure": {"cell": {"a": 21.335, "b": 4.616, "c": 10.088, "beta": 106.91}, "sites": [["Rb", "2a", 0, 0, 0], ["Rb", "4i", 0.3461, 0, 0.6654], ["K", "2c", 0, 0, 0.5], ["Np", "4i", 0.3314, 0, 0.1668], ["Te", "4i", 0.1731, 0, 0.633], ["Te", "4i", 0.1785, 0, 0.0531], ["Te", "4i", 0.4741, 0, 0.2403]], "relaxed_in": "r²SCAN+rVV10", "starting_structure": "a calculated one from the Alexandria database"}, "values": {"filled_shells": {"Rb 4p": {"electrons_per_atom": 6.0, "centre_eV": -11.07, "lower_mark_eV": -11.3, "upper_mark_eV": -10.4}, "K 3p": {"electrons_per_atom": 6.0, "centre_eV": -13.16, "lower_mark_eV": -13.2, "upper_mark_eV": -13.1}, "Np 6d": {"electrons_per_atom": 2.3, "centre_eV": null, "lower_mark_eV": null, "upper_mark_eV": -1.0}, "Np 5f": {"electrons_per_atom": 4.0, "centre_eV": -1.08, "lower_mark_eV": -1.7, "upper_mark_eV": -0.5}, "Te 5s": {"electrons_per_atom": 1.7, "centre_eV": -9.84, "lower_mark_eV": -10.7, "upper_mark_eV": -9.2}, "Te 5p": {"electrons_per_atom": 4.7, "centre_eV": -1.39, "lower_mark_eV": -2.6, "upper_mark_eV": -0.4}}, "shares_within_0.3_eV_of_the_valence_band_top_percent": {"Te 5p": 78, "Np 5f": 15, "Np 6d": 5, "the rest": 2}, "shares_within_0.3_eV_of_the_conduction_band_bottom_percent": {"Np 5f": 80, "Te 5p": 14, "Np 6d": 3, "Te 5s": 1, "the rest": 2}, "shares_of_the_highest_filled_state_percent": {"Te 5p": 81, "Np 5f": 10, "Np 6d": 8, "the rest": 2}, "shares_of_the_lowest_empty_state_percent": {"Np 5f": 80, "Te 5p": 14, "Np 6d": 3, "Te 5s": 1, "the rest": 3}}, "ground_state": {"method": "r²SCAN+rVV10", "program": "our DFT code", "energy_above_hull_meV_per_atom": 58, "magnetic_order": "antiferromagnetic"}, "notes_on_the_results": {"notes": ["Part of Np 6d lies far down, among the s bands, which pull its lower mark down to −9.9 eV, and can pull its centre too, which comes out at −2.73 eV, so neither is given as a value.", "The highest energy at which Rb 4p holds most of the states is −10.52 eV, with no empty range between that and the next filled states. The highest energy at which K 3p holds most of the states is −13.07 eV, and the next band begins 1.65 eV above that.", "The remaining notes are on the crystal's structure and ground state.", "Against the structure on which the magnetic orders were first compared, the lowest one's relaxation strains the crystal by up to 1.4%.", "The ground state's band edges weren't searched for again with spin–orbit coupling, so its gap with that may be too wide."]}, "run_times": {"this_property": ["Our DFT code, r²SCAN+rVV10 single point with density of states (24 atoms, 36 k-points, 6×6×6 k-mesh for the density of states, spin-polarised): 5.0 min on 16 vCPUs (AMD EPYC)."]}}